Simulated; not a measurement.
{"formula": "HfO2", "crystal": "monoclinic HfO2", "space_group": "P2_1/c", "property": "how much a point defect lowers the lattice thermal conductivity", "of": {"defect": "a vacancy on Hf's site", "site": "4e (0.2237, 0.0417, 0.2922)", "charge": -4, "unpaired_electrons": 0, "masses_amu": {"Hf": 178.5}, "1e20_per_cm3_as_percent_of_the_atoms": 0.11}, "series": ["Defects on Hf's site in monoclinic HfO2, at a charge of −4, as scatterers of heat", "A vacancy on Hf's site in monoclinic HfO2, at each charge, as a scatterer of heat", "A vacancy on Hf's site in different crystals, at a charge of −4, as a scatterer of heat"], "method": {"programs": "VASP 6.6.1 for the forces, phono3py 4.13 for three-phonon scattering and the Boltzmann equation, FourPhonon 1.3 for four-phonon scattering, and our own scripts for the sum over the three lowest branches, isotope scattering (by Tamura's formula), relaxations, force constants and T-matrix", "steps": ["The defect was relaxed in r²SCAN from only 3 starting structures, which ended within 0.01 eV of each other, and the lowest was kept, so a lower structure may have been missed. Its charge and spin were chosen to give a closed shell, and we haven't checked that this charge is the stable one at any Fermi level.", "It was relaxed in r²SCAN in supercells of 72 and 144 sites, and from r²SCAN's structure in HSE06 and in PBEsol in 72, each at that method's own lattice constants, in a uniform background charge. Its distances and stretching constants are given for the large supercell in r²SCAN, and for the small one in the other two.", "In each of those, force constants were calculated for the first neighbours of the vacant site, and for any far-moved or spin-bearing atoms and their neighbours, by moves of ±0.02 Å, with symmetry used for equivalent atoms. In r²SCAN's small supercell that was done for the nearest 13 atoms, out to about the second neighbours, and every method takes the outer ones' part from there. HSE06 and PBEsol take the change from the small supercell to the large one from r²SCAN. Further out, to about 9 Å, the change in the force constants comes from the defect's strain and the pure crystal's third-order constants.", "Each phonon's rate of scattering is the T-matrix's, which holds to all orders for one defect in an endless crystal (after Mingo and others, 2010). It's averaged over the defect's orientations, multiplied by the concentration, and added to the phonon's other rates. A rate that is given for a frequency is a weighted mean over the phonons within about 12% of it, each scaled to it as the fourth power (or within about 20% and as the square, for the pure crystal's). So near a sharp resonance it can be far from the rate at that very frequency. Mass and bonds interfere, so their separate parts don't add up to the whole. A resonance here is a frequency at which one scattering channel's phase shift rises through an odd multiple of π/2, where that channel scatters as strongly as it can. It may be sharp or very broad, and is counted only if the shift goes on by at least 0.1π before it falls back. The shifts are found with the crystal's spectrum smoothed over about 0.2% of its highest frequency, so a resonance that needs a sharper feature of that spectrum, such as a flat band's edge, isn't counted. In 200 tests on coarser grids of frequencies and wavevectors, 96% gave the same result within 3%. In the others the lowest resonance moved by up to 60%, or was found on only one grid.", "The pure crystal was relaxed in each method, at 0 K and with no thermal expansion. HSE06's was relaxed in r²SCAN with the hybrid's change in the forces and stress added, as found in a supercell of 72 atoms.", "Its harmonic force constants come from moving each atom by ±0.02 Å, in r²SCAN in a supercell of 144 atoms. HSE06's and PBEsol's are those, plus the method's own difference from r²SCAN in 72 atoms. Each supercell has one k-point, away from Γ, and a cutoff of 420 eV. The dipoles' long-range part has VASP's Born charges in PBEsol, and the electronic permittivity in r²SCAN from our DFT code. It's multiplied by 1.03 in HSE06 and 0.92 in PBEsol, as fitted to their distant force constants.", "Its third- and fourth-order constants were fitted to the forces in small, randomly shaken supercells, in r²SCAN and in PBEsol. HSE06 has no fit of its own. It takes r²SCAN's, with the third order multiplied by 1.02, the ratio of the two methods' cubic forces in one shaken supercell.", "The conductivity is the lattice's alone, with three-phonon, four-phonon and natural isotope scattering, and is a mean over directions unless one is named. Relaxation times were summed over a mesh of 2,197 wavevectors, except in the three lowest branches, which our own script summed over 6,000 distinct ones that crowd towards Γ. There the three- and four-phonon rates are interpolated, with the three-phonon ones near Γ calculated on meshes two and four times as fine. For longer waves than were calculated, both are taken to fall as the square of the frequency. What the full solution of the Boltzmann equation adds to the relaxation times' result was taken from a mesh of 125 wavevectors, and the tunnelling between branches was added."], "known_error": "This method missed our pass mark against measurements at 300 K. For 11 impurities that give few free carriers, r²SCAN's added thermal resistivity is typically off by a factor of 1.6, either way, where the mark was 1.5. The worst three are off by 2.5 to 3, and the conductivity itself typically by 22%. Of 21 pairs of their samples that differ clearly, 15 are in the right order. A twelfth impurity gave no result. No oxide is in that check. It's much worse for dopants that give free carriers. For five in Si, 3C-SiC and GaN, the measured added resistivity is typically four times r²SCAN's, and can be far more, probably because the carriers' own scattering is left out. So these values aren't those of a crystal with that many free carriers. The change in the force constants is cut off beyond the nearest atoms, in every method alike. Against r²SCAN's own forces for a frozen sound wave, on ten dopants, that put the bonds' part of the scattering off by about 10% in the middle of the acoustic band, and by a typical factor of 1.5 (2.7 at worst) at the lowest frequencies tested, either way. Against published calculations of 12 defects, r²SCAN's added resistivity is within 40% for nine. For three shallow dopants it's about two to four times smaller than theirs, which we haven't explained."}, "results": {"r²SCAN": {"mean_conductivity_at_300_K_without_free_carriers_W_per_m_K": {"pure": 13.1, "1e17 per cm³": 13.1, "1e18 per cm³": 13.0, "1e19 per cm³": 12.2, "1e20 per cm³": 8.41, "1e21 per cm³": 3.68}, "defects_per_cm3_that_lower_it_by": {"a tenth": 1.5e+19, "half": 2.2e+20}, "with_1e20_defects_per_cm3": {"fall_at_300_K_percent": 36, "added_thermal_resistivity_at_300_K_m_K_per_kW": 42, "other_conductivities_W_per_m_K": {"along a, at 300 K": {"pure": 13.1, "with_defects": 8.26}, "along b, at 300 K": {"pure": 14.9, "with_defects": 9.6}, "across a and b, at 300 K": {"pure": 11.2, "with_defects": 7.36}, "at 200 K": {"pure": 21.7, "with_defects": 11.2}, "at 400 K": {"pure": 9.51, "with_defects": 6.85}, "at 600 K": {"pure": 6.32, "with_defects": 5.1}, "with boundaries that limit free paths to 20 nm, at 300 K": {"pure": 5.41, "with_defects": 4.05}, "with boundaries that limit free paths to 100 nm, at 300 K": {"pure": 8.42, "with_defects": 5.48}, "with boundaries that limit free paths to 1000 nm, at 300 K": {"pure": 11.4, "with_defects": 7.04}}, "below_which_half_of_the_heat_is_carried_by_relaxation_times_at_300_K": {"frequency_THz": {"pure": 2.3}, "free_path_nm": {"pure": 41}}, "mean_scattering_rates_of_phonons_at_300_K_per_ns": {"1.5 THz": {"by_the_defects": 29, "in_the_pure_crystal": 40}, "2 THz": {"by_the_defects": 110, "in_the_pure_crystal": 61}, "3 THz": {"by_the_defects": 140, "in_the_pure_crystal": 120}, "4 THz": {"by_the_defects": 120, "in_the_pure_crystal": 180}, "6 THz": {"by_the_defects": 150, "in_the_pure_crystal": 330}, "8 THz": {"by_the_defects": 160, "in_the_pure_crystal": 670}}}, "lowest_resonance": {"frequency_THz": 3.0}, "the_neighbours_of_the_empty_site": [{"to": "1 O", "distance_Å": 2.13}, {"to": "1 O", "distance_Å": 2.17}, {"to": "1 O", "distance_Å": 2.33}, {"to": "1 O", "distance_Å": 2.37}, {"to": "1 O", "distance_Å": 2.42}, {"to": "1 O", "distance_Å": 2.45}, {"to": "1 O", "distance_Å": 2.47}], "Hf's_neighbours_in_the_pure_crystal": [{"to": "1 O", "distance_Å": 2.03, "stretching_constant_eV_per_Å2": 7.6}, {"to": "1 O", "distance_Å": 2.04, "stretching_constant_eV_per_Å2": 6.7}, {"to": "2 O", "distance_Å": 2.13, "stretching_constant_eV_per_Å2": 4.0}, {"to": "1 O", "distance_Å": 2.15, "stretching_constant_eV_per_Å2": 3.6}, {"to": "1 O", "distance_Å": 2.22, "stretching_constant_eV_per_Å2": 0.2}, {"to": "1 O", "distance_Å": 2.24, "stretching_constant_eV_per_Å2": 1.1}]}, "HSE06": {"mean_conductivity_at_300_K_without_free_carriers_W_per_m_K": {"pure": 13.0, "1e17 per cm³": 13.0, "1e18 per cm³": 12.9, "1e19 per cm³": 12.2, "1e20 per cm³": 8.53, "1e21 per cm³": 3.78}, "defects_per_cm3_that_lower_it_by": {"a tenth": 1.6e+19, "half": 2.4e+20}, "with_1e20_defects_per_cm3": {"fall_at_300_K_percent": 35, "added_thermal_resistivity_at_300_K_m_K_per_kW": 41, "other_conductivities_W_per_m_K": {"along a, at 300 K": {"pure": 13.2, "with_defects": 8.46}, "along b, at 300 K": {"pure": 14.6, "with_defects": 9.56}, "across a and b, at 300 K": {"pure": 11.4, "with_defects": 7.57}, "at 200 K": {"pure": 21.7, "with_defects": 11.4}, "at 400 K": {"pure": 9.49, "with_defects": 6.92}, "at 600 K": {"pure": 6.31, "with_defects": 5.15}, "with boundaries that limit free paths to 20 nm, at 300 K": {"pure": 5.4, "with_defects": 4.07}, "with boundaries that limit free paths to 100 nm, at 300 K": {"pure": 8.4, "with_defects": 5.53}, "with boundaries that limit free paths to 1000 nm, at 300 K": {"pure": 11.3, "with_defects": 7.15}}, "below_which_half_of_the_heat_is_carried_by_relaxation_times_at_300_K": {"frequency_THz": {"pure": 2.3}, "free_path_nm": {"pure": 41}}, "mean_scattering_rates_of_phonons_at_300_K_per_ns": {"1.5 THz": {"by_the_defects": 24, "in_the_pure_crystal": 40}, "2 THz": {"by_the_defects": 91, "in_the_pure_crystal": 61}, "3 THz": {"by_the_defects": 140, "in_the_pure_crystal": 120}, "4 THz": {"by_the_defects": 120, "in_the_pure_crystal": 190}, "6 THz": {"by_the_defects": 150, "in_the_pure_crystal": 330}, "8 THz": {"by_the_defects": 160, "in_the_pure_crystal": 670}}}, "lowest_resonance": {"frequency_THz": 2.9}, "the_neighbours_of_the_empty_site": [{"to": "1 O", "distance_Å": 2.13}, {"to": "1 O", "distance_Å": 2.17}, {"to": "2 O", "distance_Å": 2.33}, {"to": "2 O", "distance_Å": 2.42}, {"to": "1 O", "distance_Å": 2.47}], "Hf's_neighbours_in_the_pure_crystal": [{"to": "1 O", "distance_Å": 2.03, "stretching_constant_eV_per_Å2": 7.2}, {"to": "1 O", "distance_Å": 2.04, "stretching_constant_eV_per_Å2": 6.5}, {"to": "2 O", "distance_Å": 2.12, "stretching_constant_eV_per_Å2": 4.0}, {"to": "1 O", "distance_Å": 2.15, "stretching_constant_eV_per_Å2": 3.6}, {"to": "1 O", "distance_Å": 2.22, "stretching_constant_eV_per_Å2": -0.2}, {"to": "1 O", "distance_Å": 2.23, "stretching_constant_eV_per_Å2": 1.0}]}, "PBEsol": {"mean_conductivity_at_300_K_without_free_carriers_W_per_m_K": {"pure": 13.2, "1e17 per cm³": 13.2, "1e18 per cm³": 13.1, "1e19 per cm³": 12.2, "1e20 per cm³": 8.3, "1e21 per cm³": 3.6}, "defects_per_cm3_that_lower_it_by": {"a tenth": 1.4e+19, "half": 2.1e+20}, "with_1e20_defects_per_cm3": {"fall_at_300_K_percent": 37, "added_thermal_resistivity_at_300_K_m_K_per_kW": 45, "other_conductivities_W_per_m_K": {"along a, at 300 K": {"pure": 13.0, "with_defects": 8.06}, "along b, at 300 K": {"pure": 15.4, "with_defects": 9.67}, "across a and b, at 300 K": {"pure": 11.3, "with_defects": 7.17}, "at 200 K": {"pure": 22.2, "with_defects": 11.1}, "at 400 K": {"pure": 9.56, "with_defects": 6.75}, "at 600 K": {"pure": 6.33, "with_defects": 5.04}, "with boundaries that limit free paths to 20 nm, at 300 K": {"pure": 5.37, "with_defects": 3.97}, "with boundaries that limit free paths to 100 nm, at 300 K": {"pure": 8.44, "with_defects": 5.37}, "with boundaries that limit free paths to 1000 nm, at 300 K": {"pure": 11.4, "with_defects": 6.89}}, "below_which_half_of_the_heat_is_carried_by_relaxation_times_at_300_K": {"frequency_THz": {"pure": 2.3}, "free_path_nm": {"pure": 42}}, "mean_scattering_rates_of_phonons_at_300_K_per_ns": {"1.5 THz": {"by_the_defects": 36, "in_the_pure_crystal": 40}, "2 THz": {"by_the_defects": 120, "in_the_pure_crystal": 60}, "3 THz": {"by_the_defects": 140, "in_the_pure_crystal": 120}, "4 THz": {"by_the_defects": 120, "in_the_pure_crystal": 180}, "6 THz": {"by_the_defects": 140, "in_the_pure_crystal": 320}, "8 THz": {"by_the_defects": 160, "in_the_pure_crystal": 670}}}, "lowest_resonance": {"frequency_THz": 2.9}, "the_neighbours_of_the_empty_site": [{"to": "1 O", "distance_Å": 2.12}, {"to": "1 O", "distance_Å": 2.16}, {"to": "1 O", "distance_Å": 2.31}, {"to": "1 O", "distance_Å": 2.35}, {"to": "1 O", "distance_Å": 2.39}, {"to": "1 O", "distance_Å": 2.41}, {"to": "1 O", "distance_Å": 2.44}], "Hf's_neighbours_in_the_pure_crystal": [{"to": "1 O", "distance_Å": 2.03, "stretching_constant_eV_per_Å2": 7.2}, {"to": "1 O", "distance_Å": 2.04, "stretching_constant_eV_per_Å2": 6.7}, {"to": "2 O", "distance_Å": 2.13, "stretching_constant_eV_per_Å2": 4.1}, {"to": "1 O", "distance_Å": 2.15, "stretching_constant_eV_per_Å2": 3.5}, {"to": "1 O", "distance_Å": 2.22, "stretching_constant_eV_per_Å2": 0.3}, {"to": "1 O", "distance_Å": 2.22, "stretching_constant_eV_per_Å2": 1.7}]}}, "agreement": "At 300 K, 1e20 of these defects per cm³ lower the mean conductivity by 36% in r²SCAN, 35% in HSE06 and 37% in PBEsol. So the methods agree closely on the added resistivity, whose largest value is 1.11 times the smallest. The lowest resonance is at 3.0 THz in r²SCAN, 2.9 THz in HSE06 and 2.9 THz in PBEsol.", "structure": {"host": {"cell_in_Å": {"r²SCAN": {"a": 5.09, "b": 5.158, "c": 5.266, "β": 99.473}, "HSE06": {"a": 5.091, "b": 5.147, "c": 5.263, "β": 99.523}, "PBEsol": {"a": 5.075, "b": 5.156, "c": 5.243, "β": 99.625}}, "sites_in_r²SCAN": [["Hf", "4e", 0.2237, 0.0417, 0.2922], ["O", "4e", 0.0523, 0.7422, 0.5209], ["O", "4e", 0.4295, 0.1655, 0.6568]], "starting_structure": "a measured one from the Crystallography Open Database"}, "nearby_atoms_in_r²SCAN_in_Å_from_the_empty_site_with_x_along_a_and_y_in_the_plane_of_a_and_b": [["O", 1.15, 1.66, -0.68], ["O", 1.86, -1.09, 0.26], ["O", -0.72, -1.58, -1.56], ["O", 0.67, 0.6, 2.18], ["O", -1.2, -1.68, 1.25], ["O", -1.77, 1.24, 1.13], ["O", -1.28, 1.15, -1.77], ["Hf", 2.29, -0.42, 2.05], ["Hf", 0.44, 2.09, -2.49], ["Hf", -2.13, 2.49, -0.42], ["Hf", -2.56, -0.41, 2.11], ["Hf", -2.15, -2.52, -0.44], ["Hf", -0.46, 2.11, 2.57]]}, "notes": {"on all the methods": ["These values are for this defect alone, spread at random, with no clusters or precipitates. The higher concentrations may be far more than the crystal can dissolve.", "A charged defect comes with free carriers or with other defects that balance its charge, and their own scattering is left out, as is any heat that carriers conduct. For a shallow dopant, the free carriers can scatter more than the dopant does.", "The charge's pull on the ions is included only within the supercell. In 16 tests in r²SCAN, carrying it on to 11 Å by Coulomb's law typically raised the added resistivity by about 10% (from −4 to +21%), so it's probably a little low here, unless other charges screen that pull. The rates at the lowest frequencies typically rose by half, and at most nearly threefold, while some others fell. In 56 more tests it moved the lowest resonance by over 10% in about a tenth, and at most by a factor of two.", "Spin–orbit coupling is left out.", "In r²SCAN, the added resistivity at 1e20 per cm³ changes by 0.94% without the finest mesh of wavevectors, by relaxation times, and by 55% if the second neighbours' own force constants come from the strain alone. So the change in the bonds reaches far, and some of it probably lies beyond the atoms that were moved.", "One of the pure crystal's shear moduli can be found from its long waves in two ways, which elasticity requires to agree. As speeds of sound, they differ by 9% in r²SCAN, probably from errors in the supercell's most distant force constants. ", "The fit of r²SCAN's third-order constants leaves 9.4% of the cubic forces unexplained, against 3 to 6% in most of our crystals, so the pure crystal's scattering is less sure.", "The pure crystal's own force constants and scattering rates were calculated once beforehand, in 731 core-hours, which the runs below leave out.", "VASP prints its BRMIX warning once in a charged cell's first, rough run, since that starts from neutral atoms' density. That one is harmless."]}, "run_times": ["r²SCAN relaxation in VASP, 3 runs (71 atoms): 692 to 1,067 s each on 16 vCPUs (AMD EPYC, Intel Xeon).", "r²SCAN force constants in VASP, 3 runs (71 atoms): 1,393 to 2,841 s each on 16 vCPUs (AMD EPYC).", "the change in the force constants, and the supercell's stability, 4 runs: 1 to 3 s each on 4 vCPUs (AMD EPYC, Intel Xeon).", "r²SCAN relaxation in VASP (143 atoms): 1,692 s on 32 vCPUs (AMD EPYC).", "r²SCAN force constants in VASP, 4 runs (143 atoms): 1,460 to 3,533 s each on 32 vCPUs (AMD EPYC, Intel Xeon).", "the T-matrix, and the Boltzmann equation in phono3py, 3 runs: 164 to 178 s each on 16 vCPUs (AMD EPYC, Intel Xeon).", "the scattering's phase shifts, for any resonances, 3 runs: 62 to 85 s each on 16 vCPUs (AMD EPYC, Intel Xeon).", "HSE06 relaxation in VASP (71 atoms): 1,133 s on 16 vCPUs (AMD EPYC).", "HSE06 force constants in VASP, 7 runs (71 atoms): 1,915 to 4,216 s each on 16 vCPUs (AMD EPYC, Intel Xeon).", "PBEsol relaxation in VASP (71 atoms): 156 s on 16 vCPUs (AMD EPYC).", "PBEsol force constants in VASP (71 atoms): 1,232 s on 16 vCPUs (Intel Xeon)."]}